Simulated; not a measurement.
{"formula": "Sr2CoNbO6", "space_group": "Fm-3m", "property": "lattice thermal conductivity", "of": {"temperature_K": 600}, "method": {"name": "the phonons' Boltzmann equation with three-phonon, four-phonon and isotope scattering, and wave-like tunnelling between branches, on forces from r²SCAN+U", "program": "The DFT code, phono3py 4.13 and FourPhonon 1.3, with our own scripts for the force constants", "known_error": "In our test of r²SCAN near 300 K on 7 crystals with such strongly damped phonons, it was typically a factor of 1.4 from the measured value, and mostly too low. Our tests had no runs at half the displacements."}, "notes": ["The crystal is taken as perfectly ordered, and any mixing of its elements on one kind of site, as in a solid solution, would usually lower the conductivity, and greatly if their masses differ widely.", "The conductivity is a mean over directions, for the perfect lattice as it is at 0 K, whether or not that survives to this temperature.", "The force constants were fitted to the forces in 52 randomly displaced supercells, with Born charges found by perturbation theory with r²SCAN+U.", "The strongest bonds set the cubic forces' share, which says little of a loosely held atom.", "The carriers' medians are weighted by the heat that each mode carries, and that of the free path needn't be the product of the other two. These medians follow whichever modes still carry the heat, so more scattering can raise them.", "Branches are counted from the lowest at each wavevector.", "The phonons' mesh has 729 wavevectors, and a listed mode's share of the heat is that of all its equivalent wavevectors together. The modes nearest Γ also stand for the longer waves that the mesh misses, so their shares, and those of the lowest frequencies, depend on the mesh. The four-phonon rates are sampled at random, so the lifetime and share of a mode that is scattered mostly that way can be far off.", "Tunnelling between branches is in the conductivity, and is left out of the shares of the heat and of the medians.", "Wavevectors q are in the reciprocal axes of the conventional cell.", "The remaining notes are on the crystal's structure and ground state.", "In a compound of low-spin Fe, Co or Ni without moments, the gap in r²SCAN+U can be too wide as well as too narrow."], "caution": "Some of these results are doubtful; see the notes after them.", "structure": {"cell": {"a": 7.771}, "sites": [["Sr", "8c", 0.25, 0.25, 0.25], ["Co", "4a", 0, 0, 0], ["Nb", "4b", 0.5, 0.5, 0.5], ["O", "24e", 0.2462, 0, 0]], "relaxed_in": "r²SCAN+U (U = 2.3 eV on Co)", "starting_structure": "a calculated one from the Materials Project"}, "values": {"conductivity_W_per_m_K": 3.9, "isotopically_pure_conductivity_W_per_m_K": 3.9, "conductivity_in_100_nm_grains_W_per_m_K": 3.7, "frequency_below_which_heat_is_carried_in_100_nm_grains_cm-1": {"50%": 164, "90%": 403}, "percent_of_heat_by_the_lowest_three_branches_in_100_nm_grains": 27, "lattice_thermal_diffusivity_mm2_per_s": 1.2, "isochoric_heat_capacity_MJ_per_m3_K": 3.28, "heat_carriers": {"median_free_path_nm": 2.3, "median_speed_km_per_s": 3.6, "median_lifetime_ps": 0.66, "percent_of_heat_capacity_that_carries_half_the_heat": 6.3}, "frequency_below_which_heat_is_carried_cm-1": {"50%": 148, "90%": 398}, "percent_of_heat_by_frequency_cm-1": {"0 to 50": 9, "50 to 100": 24, "100 to 150": 17, "150 to 200": 17, "200 to 250": 8, "250 to 300": 5, "300 to 350": 4, "350 to 400": 7, "400 to 450": 3, "450 to 500": 2, "over 500": 5}, "percent_of_heat_by_branch": {"1": 11, "2": 12, "3": 7, "4": 7, "5": 4, "6": 7, "7 to 30": 52}, "modes_that_carry_the_most_heat": [{"branch": 3, "at": "q = (1/9, 1/9, 1/9)", "equivalent_wavevectors": 8, "frequency_cm-1": 60, "speed_km_per_s": 7.0, "lifetime_ps": 2.7, "percent_of_heat": 3.0}, {"branch": 4, "at": "q = (1/3, 1/9, 1/9)", "equivalent_wavevectors": 24, "frequency_cm-1": 110, "speed_km_per_s": 5.7, "lifetime_ps": 1.9, "percent_of_heat": 2.9}, {"branch": 1, "at": "q = (1/9, 1/9, 1/9)", "equivalent_wavevectors": 8, "frequency_cm-1": 36, "speed_km_per_s": 4.1, "lifetime_ps": 7.2, "percent_of_heat": 2.8}, {"branch": 2, "at": "q = (1/9, 1/9, 1/9)", "equivalent_wavevectors": 8, "frequency_cm-1": 36, "speed_km_per_s": 4.1, "lifetime_ps": 7.2, "percent_of_heat": 2.8}, {"branch": 4, "at": "q = (2/9, 0, 0)", "equivalent_wavevectors": 6, "frequency_cm-1": 70, "speed_km_per_s": 7.0, "lifetime_ps": 3.6, "percent_of_heat": 2.7}, {"branch": 2, "at": "q = (1/3, 1/9, 1/9)", "equivalent_wavevectors": 24, "frequency_cm-1": 64, "speed_km_per_s": 3.3, "lifetime_ps": 3.7, "percent_of_heat": 2.0}, {"branch": 5, "at": "q = (2/9, 2/9, 0)", "equivalent_wavevectors": 12, "frequency_cm-1": 95, "speed_km_per_s": 6.2, "lifetime_ps": 1.9, "percent_of_heat": 1.9}, {"branch": 2, "at": "q = (2/9, 0, 0)", "equivalent_wavevectors": 6, "frequency_cm-1": 40, "speed_km_per_s": 4.0, "lifetime_ps": 7.4, "percent_of_heat": 1.8}], "heat_capacity_weighted_anharmonic_linewidth_percent_of_frequency": 4.6, "cubic_forces_at_classical_thermal_displacements_percent_of_harmonic": 19, "four_phonon_percent_of_heat_carrying_phonons_scattering": 28, "tunnelling_percent_of_conductivity": 19}, "ground_state": {"method": "r²SCAN+U", "program": "dft", "energy_above_hull_meV_per_atom": 0, "magnetic_order": "none"}, "notes_on_the_results": {"notes": ["Each supercell was also run at half its displacements. The harmonic constants were fitted to the combination of both sets of forces in which the quartic ones cancel.", "The conductivity would be 46% higher without four-phonon scattering, and 3% lower in the relaxation-time approximation.", "Our own correction for the longest sound waves, which phono3py's mesh samples poorly, gives 6% of the conductivity.", "The grains' walls are taken to scatter every phonon. The conductivity in grains includes 0.73 W/(m K) of tunnelling, which was calculated again with the walls' scattering added to the modes' widths.", "Tunnelling isn't calculated again for the mean values without four-phonon scattering and with one isotope of each element, but is held at 0.73 W/(m K).", "By the fitted force constants, the lowest optical mode at Γ is 40 cm⁻¹, with 100% of its kinetic energy on O; and the lowest mode of the waves that double the cell, at X, is 84 cm⁻¹, moving the atoms mostly across the wavevector, with 100% of its kinetic energy on O. A mode can be low because its atoms are heavy, so these shares needn't show which atom is held most loosely.", "At 600 K its phonons are strongly damped. Heat then also shifts their frequencies, which is left out, and can change the value by a third or more.", "A separate calculation of its harmonic spectrum, by frozen waves, found no imaginary mode at its own wavevectors.", "The remaining notes are on the crystal's structure and ground state.", "The crystal's relaxation began in space group I4/mmm with 10 atoms in the primitive cell, and ended within 0.03 Å of the higher symmetry of space group Fm-3m."]}, "run_times": {"this_property": ["Drawing of randomly displaced supercells: 1 s on 4 vCPUs (Intel Xeon).", "r²SCAN+U single point, 54 runs: from 12 s (30 atoms, 12 k-points) to 29 s (50 atoms, 9 k-points) on 4 vCPUs (AMD EPYC), summing to 19 min.", "r²SCAN+U single point, 2 runs (50 atoms, 12 k-points): 10 s each on 16 vCPUs (AMD EPYC).", "r²SCAN+U DFPT permittivity and Born charges with their ground state (10 atoms, 5×5×5 k-mesh, 6×6×6 k-mesh for the field's response in a reduced basis, 640-point k-mesh for the sum of the electric susceptibility): 79 s on 16 vCPUs (AMD EPYC).", "r²SCAN+U single point, 52 runs: from 9 s (30 atoms, 12 k-points) to 67 s (50 atoms, 9 k-points) on 4 vCPUs (Intel Xeon), summing to 25 min.", "phono3py and FourPhonon, phonon Boltzmann transport with three-phonon scattering and randomly sampled four-phonon processes, after a fit of force constants to given forces (10 atoms, 729 three-phonon q-points): 65 s on 16 vCPUs (AMD EPYC).", "Together these used 3.6 vCPU-hours."]}}